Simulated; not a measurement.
{"material": "amorphous W₆₄N₃₆", "nominal_atomic_percent": {"N": 36.0, "W": 64.0}, "how_its_cells_were_made": "The learned potential PET-MAD-S 1.6 cooled 6 melts of about 100 atoms (starting temperature 4200 to 4500 K) at 92 to 98 K/ps, with its pressure corrected to DFT's, to 45% of their starting temperature, and then to 300 K in a few ps. VASP, in r²SCAN at one k-point, without spin, then relaxed each glass's atoms and volume at 0 K. Springs keep nitrogen atoms from pairing while a cell is hot, so a real melt might lose that nitrogen as gas. So fast a quench leaves more disorder than a real glass has, and the composition may really crystallise or unmix.", "cell": "Number 1 of 6. One cell's values scatter about the glass's.", "atoms_in_the_cell": {"N": 36, "W": 64}, "structure": {"method": "A learned potential's quench, relaxed in r²SCAN by VASP.", "cubic_cell_side_angstrom": 10.941, "positions_angstrom": {"N": [[7.03, 4.33, 9.11], [3.0, 1.44, 4.83], [5.51, 0.54, 5.47], [1.35, 2.02, 1.73], [0.53, 9.23, 6.06], [9.99, 4.48, 8.6], [0.32, 1.47, 10.21], [3.54, 8.03, 2.01], [8.14, 10.81, 6.18], [7.97, 9.22, 8.59], [6.52, 1.35, 7.8], [8.9, 5.27, 0.61], [0.21, 2.31, 6.81], [10.58, 5.58, 5.03], [2.94, 8.95, 9.49], [6.33, 2.51, 0.29], [5.32, 9.78, 0.38], [8.77, 2.25, 0.04], [6.68, 6.64, 10.66], [8.97, 2.0, 8.2], [4.43, 3.65, 3.51], [2.15, 3.02, 9.3], [4.86, 4.15, 6.18], [1.24, 6.0, 2.55], [2.11, 4.44, 6.49], [4.59, 10.6, 7.91], [1.48, 3.66, 3.92], [9.03, 9.41, 0.3], [3.4, 0.48, 10.15], [4.42, 10.5, 3.19], [1.7, 0.27, 7.84], [4.39, 4.9, 0.42], [4.88, 6.9, 7.95], [3.28, 6.66, 5.48], [4.09, 2.11, 1.63], [0.65, 0.39, 3.8]], "W": [[8.16, 8.81, 5.16], [3.23, 0.44, 6.66], [10.16, 3.83, 4.03], [0.27, 3.51, 9.83], [1.47, 10.61, 10.02], [4.27, 7.16, 3.75], [4.77, 1.41, 8.8], [0.0, 4.37, 6.71], [2.46, 4.89, 10.17], [10.73, 0.88, 8.26], [0.84, 2.0, 4.99], [8.29, 7.48, 0.79], [10.79, 6.05, 0.9], [5.81, 6.15, 1.45], [8.43, 5.65, 5.35], [9.8, 1.15, 3.19], [1.41, 9.06, 7.92], [0.01, 8.85, 0.99], [2.41, 8.54, 5.47], [9.19, 1.83, 6.06], [0.1, 6.31, 8.75], [6.03, 9.78, 2.29], [10.82, 9.48, 4.15], [6.46, 7.8, 9.08], [6.91, 7.48, 3.38], [9.77, 0.46, 0.27], [10.75, 7.28, 6.18], [9.65, 7.26, 3.34], [5.98, 5.15, 7.46], [7.36, 0.43, 4.35], [3.04, 6.05, 1.47], [8.45, 7.36, 7.55], [8.28, 3.88, 7.46], [2.58, 2.1, 0.18], [6.59, 10.24, 7.45], [9.98, 8.83, 9.36], [3.61, 3.53, 7.94], [7.5, 1.4, 1.57], [5.02, 1.54, 3.59], [7.21, 10.05, 10.49], [9.76, 9.88, 6.93], [8.1, 5.22, 2.49], [3.28, 9.45, 0.6], [2.45, 6.24, 7.45], [1.78, 5.67, 4.58], [1.62, 7.99, 2.74], [1.71, 7.59, 10.35], [5.83, 4.95, 4.45], [9.72, 3.42, 1.33], [6.06, 7.37, 6.14], [2.67, 10.63, 3.95], [5.34, 3.83, 9.99], [8.62, 9.74, 2.41], [5.57, 3.62, 1.93], [1.26, 3.95, 1.88], [5.12, 9.49, 5.0], [5.04, 0.91, 0.4], [3.31, 3.4, 5.11], [4.18, 8.76, 7.62], [7.45, 1.58, 9.59], [5.97, 2.42, 6.16], [7.63, 2.99, 3.81], [8.42, 5.76, 9.59], [1.28, 0.09, 1.8]]}}, "density": {"method": "The volume that VASP's r²SCAN gave after the learned potential's quench.", "known_error": "Against 31 measured amorphous metals it was 3% high on average, and its root-mean-square error in a change was 9%.", "g_per_cm3": 15.6}, "resistivity": {"method": "Calculated by the Kubo–Greenwood formula, in r²SCAN without spin, by our plane-wave PAW DFT code, at 500 eV on a shifted 3×3×3 mesh. The formula's delta function is broadened to a half-width of 0.1 eV at 1/e of its height. The conductivity is averaged over the axes. The structure is VASP's relaxed one, with no thermal motion, so the temperature enters only by the Fermi function. Spin–orbit coupling, localisation beyond the cell, and a real sample's impurities, voids and surfaces are left out.", "known_error": "It narrowly missed our bar on 93 measured amorphous metals with under 40% of Mn, Fe and Co. It was about 10% low on average, and the root-mean-square error of the logarithm was 26% (32% among films), against 53% for one constant. By a split made afterwards, the 71 that are based on transition metals give 21% against 28%, with 83% of clearly different pairs in the right order, where our bar is 85%. All ten that measure over 300 µΩ cm came out at 0.4 to 0.7 of that. Only one of the 93 held nitrogen, and none was a boride or phosphide of an early transition metal.", "cautions": ["Some of these results are doubtful; see the notes after them."], "at_300_k_microohm_cm": 254.0, "at_other_broadenings_microohm_cm": {"0.05 eV": 296.0, "0.2 eV": 229.0, "0.4 eV": 204.0}, "notes_on_the_results": {"cautions": ["In this cell, the program found no broadening at which the conductivity is level at 300 K.", "The ten checked alloys that were calculated at over 200 µΩ cm came out at 0.5 to 1.4 of their measured values, and mostly too low."]}}, "density_of_states": {"method": "Our sums over the same levels, in r²SCAN without spin, by our plane-wave PAW DFT code, each broadened by exp(−x²/s²) with s = 0.15 eV, and counting both spins.", "known_error": "It wasn't checked against measurements. A measured Sommerfeld coefficient is larger than the bare one, by the electrons' coupling to vibrations and spins.", "at_the_fermi_level_per_ev_and_atom": 0.39}, "run_times": ["r²SCAN ground state and Kubo–Greenwood sums in our DFT code (100 atoms): 115 s on 16 vCPUs (AMD EPYC)."]}